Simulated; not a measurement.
{"formula": "Rb3NaAu2As2", "space_group": "Pm", "property": "band gap", "method": {"name": "HSE06, without phonons or spin–orbit coupling, but for the values that name the coupling", "program": "dft", "known_error": "In our tests on 150 semiconductors to which it gave 1 to 4 eV, HSE06 missed the measured gap by 0.3 eV on average, and was up to about 1 eV too narrow in ionic ones."}, "notes": ["The change that spin–orbit coupling makes to the gap is from HSE06 made self-consistent with it.", "In our tests on 16 gaps under 4 eV, HSE06 with the coupling was 0.2 eV narrower than measured on average, and it can be 1 eV narrower in an ionic crystal.", "Coordinates of k are in the reciprocal axes of the conventional cell."], "values": {"band_gap_eV": 1.34, "gap_type": "indirect", "valence_top_at": "zone-boundary point k = (0.5, 0, −0.5)", "conduction_bottom_at": "Γ", "least_direct_gap_eV": 1.43, "least_direct_gap_at": "Γ", "band_gap_with_spin_orbit_eV": 1.28, "least_direct_gap_with_spin_orbit_eV": 1.37}, "structure": {"cell": {"a": 6.213, "b": 6.169, "c": 6.465, "beta": 105.22}, "sites": [["Rb", "1a", 0, 0, 0], ["Rb", "1a", 0.3586, 0, 0.6702], ["Rb", "1b", 0.0735, 0.5, 0.3434], ["Na", "1b", 0.6939, 0.5, 0.6483], ["Au", "2c", 0.5414, 0.2478, 0.1885], ["As", "1a", 0.7923, 0, 0.4506], ["As", "1b", 0.3265, 0.5, 0.9071]], "relaxed_in": "r²SCAN+rVV10", "starting_structure": "a calculated one from the Open Quantum Materials Database"}, "ground_state": {"method": "r²SCAN+rVV10", "program": "dft", "energy_above_hull_meV_per_atom": 33, "band_gap_eV": 1.05, "band_gap_with_spin_orbit_eV": 0.98, "magnetic_order": "none"}, "run_times": {"this_property": ["HSE06 single point with band energies, 2 runs (8 atoms): 18 s (3×3×3 k-mesh, bands at 1 k-point) and 35 s (72 k-points, bands at 4 k-points) on 16 vCPUs (Intel Xeon).", "HSE06+SOC single point with band energies (8 atoms, 3×3×3 k-mesh, bands at 1 k-point): 1.9 min on 16 vCPUs (Intel Xeon).", "Together these used 45 vCPU-minutes."]}}